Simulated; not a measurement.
{"formula": "MgZn3S4", "space_group": "P-43m", "property": "point defect", "of": {"defect": "interstitial Zn"}, "method": {"name": "r²SCAN supercell at one k-point, searched from several starting structures in PBEsol, corrected for its size, and set against HSE06's band edges", "program": "VASP 6.6.1, with our DFT code for the band edges and the permittivity, and pydefect 0.10.1 for the correction", "known_error": "This sort of defect wasn't checked systematically, but donors' levels deeper than 0.1 eV were 0.4 eV from measured ones on average, and anion vacancies' 0.6 eV; formation energies were 0.5 eV off for Schottky and Frenkel pairs, nearly all in halides, and a like calculation of neutral oxygen vacancies was 0.8 eV off."}, "notes": ["The remaining notes are on the crystal's structure and ground state.", "The gap in r²SCAN is typically 20 to 30% too narrow, by our tests."], "caution": "Some of these results are doubtful; see the notes after them.", "values": {"host_band_gap_eV": 3.57, "stable_charges": [2, 0, -1], "further_charges_may_be_stable": true, "transition_levels": [{"charges": "+2/0", "above_valence_band_eV": 2.69, "below_conduction_band_eV": 0.88}, {"charges": "0/-1", "above_valence_band_eV": 3.52, "below_conduction_band_eV": 0.05}], "formation_energy_with_fermi_level_at_valence_band_top_eV": {"+2": -1.84, "0": 3.53, "-1": 7.05, "-2": 10.89, "-3": 15.16}, "formation_energy_with_fermi_level_in_mid_gap_eV": 1.73, "growth_for_these_energies": {"favours_the_defect": "most", "chemical_potentials_from_elements_at_0_K_eV": {"Zn": 0.0}, "in_equilibrium_with": ["the phases into which the crystal would decompose, in its place", "elemental Zn"]}, "opposite_growth": {"chemical_potentials_from_elements_at_0_K_eV": {"Zn": -1.96}, "in_equilibrium_with": ["the phases into which the crystal would decompose, in its place", "elemental S", "solid ZnS from the Materials Project"], "adds_to_formation_energy_eV": 1.96}, "unpaired_electrons": {"+2": 0, "0": 0, "-1": 1}}, "structure": {"cell": {"a": 5.458}, "sites": [["Mg", "1a", 0, 0, 0], ["Zn", "3c", 0, 0.5, 0.5], ["S", "4e", 0.2562, 0.2562, 0.2562]], "relaxed_in": "r²SCAN", "starting_structure": "a calculated one from the Materials Project"}, "ground_state": {"method": "r²SCAN", "program": "our DFT code", "energy_above_hull_meV_per_atom": 19, "magnetic_order": "none"}, "notes_on_the_results": {"notes": ["Charges from +2 to −4 were calculated, in a supercell of 48 atoms whose images lie 9.5 Å apart. There, at one mean-value k-point, away from Γ, VASP relaxed 15 defect structures with PBEsol, and then, with r²SCAN, the best at each charge that the defect held. A relaxation stops, often at its first step in the second functional, once it is predicted to gain under 4 meV more in the first or 8 meV in the second, and that gain is counted. One that runs out of steps may have up to 50 meV left. The size correction (after Kumagai and Oba) uses a static permittivity of 8.0.", "Aligned by the mean electrostatic potential, HSE06's valence-band top lies 0.46 eV below r²SCAN's, and its conduction-band bottom 0.17 eV above r²SCAN's, whose gap is 2.94 eV with the supercell's settings. Unless it is said below, a deep level stays put while those edges move, so its depth changes by that edge's shift.", "The level (+2/0) is where those two charges cross, but the charge +1 may be stable between them, since the search for a trapped electron found only one that has at most a quarter of its orbital on any one atom, and whose depth this method can't give. Such a carrier can still be a small polaron that one atom shares with its neighbours. By r²SCAN or r²SCAN+rVV10, with the self-interaction taken out, most that we examined had over two thirds of their orbital on seven atoms. The charge of 0 may not be stable at all, since the state at a charge of +1 may lie lower.", "At a charge of +2, it has 4 S at 2.31 Å. At a charge of 0, it has 1 S at 2.16 Å and 1 Zn at 2.23 Å, and one S atom has moved 1.5 Å away from it. At a charge of −1, with one unpaired electron and 44% of the atoms' spin on two Zn, it has 2 S at 2.33 to 2.44 Å and 2 Zn at 2.34 to 2.81 Å, and one Zn atom has moved 1.3 Å away from it.", "At a charge of −2 it or the atoms near it can rearrange, but the best such structure that was found misses being stable by 0.27 eV where it comes nearest: it has 3 Zn at 2.39 to 2.74 Å, 2 S at 2.40 to 2.57 Å and 1 Mg at 2.71 Å, and one Zn atom has moved 1.3 Å away from it.", "These energies put the crystal 19 meV per atom above its competing phases of other formulas, which is within the functional's error, so it is taken as level with them, which narrows the chemical potentials' range or fixes them.", "These further numbers aren't settled. A state at a charge of +1 isn't counted, since a carrier might trap itself more deeply. If it is counted, then by r²SCAN's own states, at +2, +1, 0, −1, −2, −3 and −4, the metastable (+2/+1) lies 0.73 eV below the conduction-band bottom. At a charge of +1 the search for a trapped electron found one that is bound by 0.89 eV, but only 25% of it lies on its leading atom. The distortion that traps the electron costs 1.57 eV, so that its light would peak at 1.11 eV.", "With the Fermi level at the valence-band top, the formation energy is 19.02 eV at a charge of −4. By these runs that charge is never stable, and in a larger cell the defect may not keep it.", "With the Fermi level less than 0.92 eV above the valence-band top its energy is below zero, so it would form until it had pushed the Fermi level back.", "At a charge of −3, where it isn't stable, the last carriers may be the band's own, which only so small a cell holds near the defect. The level (0/−1) lies inside r²SCAN's own conduction band, and would leave the gap if it moved with that edge to HSE06's. The level (0/−1) lies so near the conduction-band bottom that the charge −1 may not be stable. Each charge's spin was chosen at a k-point that splits degenerate levels, and in PBEsol unless another came close there, so a higher one may be the true one. Only its likeliest places were calculated, so a lower one may have been missed. Only the nearest neighbours are listed, so longer bonds may be left out. HSE06 often makes so wide a gap too narrow, by a few tenths of an eV or, in the widest, by over 2 eV, so levels may lie further from one edge or both than is given, and one just inside the true gap may be missed. The edges' error also passes into the formation energies of charged states, and of those with a shallow or localised carrier."]}, "run_times": {"this_property": ["Our DFT code, r²SCAN single point (8 atoms, 54 k-points): 6 s on 4 vCPUs (AMD EPYC).", "Our DFT code, HSE06 single point with band energies (8 atoms, 54 k-points, bands at 1 k-point): 13 s on 16 vCPUs (AMD EPYC).", "Our DFT code, r²SCAN single point with band energies (8 atoms, 108 k-points, bands at 4 k-points): 4 s on 4 vCPUs (AMD EPYC).", "Our DFT code, r²SCAN DFPT Γ-point phonons, permittivity and Born charges with their ground state (8 atoms, 5×5×5 k-mesh, further k-points of its own for the field's response): 27 s on 16 vCPUs (Intel Xeon).", "pydefect, finite-size charge corrections, 25 runs: 2 to 4 s each on 4 vCPUs (Intel Xeon), summing to 62 s.", "Its runs, timed or not, include those on the perfect crystal, and any on an element, but not those behind its hull of competing phases."]}}